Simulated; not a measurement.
{"material": "amorphous Nb₂O₅", "defect": "interstitial F", "method": "These results are calculated by density functional theory, in the hybrid HSE06 unless a key names another functional. The film is modelled by 6 periodic cells, with no surface, which were chosen from 8 for a low energy and a wide gap. First the learned potential PET-MAD-S 1.6 quenched them from the melt at about 60 K/ps, with springs to keep hot anions from pairing. r²SCAN then aged each by keeping whichever of over 100 local disturbances lowered it, and r²SCAN+rVV10 relaxed it to zero stress. Plain r²SCAN then relaxed its atoms once more. Each site is a random hollow of a cell. The film only relaxes about the defect, and isn't melted or annealed with it, so an impurity that was there during growth may be bonded otherwise. The search can move the defect by a bond or more, and to another place at each charge. Our plane-wave PAW DFT code relaxed each charge at fixed volume and spin, first in r²SCAN (500 eV) from distorted starts and from the neighbouring charges' structures, and then in HSE06 (450 eV) from the best of those, at Γ. Spin–orbit coupling and zero-point motion are left out. Charged cells have Kumagai and Oba's correction, and vertical levels that of Gake et al., both in our own code, with the film's dielectric constants from perturbation theory in r²SCAN, at Γ in one to three of its cells.", "known_error": "In our tests, mostly on vacancies, H and main-group guests in oxides and nitrides, a site's thermodynamic level in HSE06 moved by 0.05 eV in VASP at the same structures (root mean square), by 0.2 in a cell four times as large, and by 0.2 with 60% more starts, which moved a mean of six sites by 0.1. Most hardly moved, and a few by 1 eV or more. Those starts moved HSE06's vertical levels by 0.4 eV, and formation energies in both HSE06 and r²SCAN by 0.2, apart from two sites in Si₃N₄. Where we compared them, HSE06's gaps of such cells lay from about 1.5 eV under measured ones (SiO₂ and AlN) to about 1 over (Nb₂O₅), so whether a level near an edge is in a real film's gap isn't settled.", "check_against_measurements": "In HSE06, eleven vertical levels in amorphous oxides were 0.9 eV from measured absorption, photoemission and detrapping energies (root mean square), which misses our bar of 0.6, though an absorption also has the attraction that these leave out. The error in a change was 1.2 eV, against 2.1 for predicting none. HSE06's thermodynamic levels in two silicate glasses failed against redox potentials in melts: under 80% of pairs were in order, and changes were worse than predicting none. A melt compensates each charge and these cells don't, and the errors follow the defect's charge, by about 1 eV for each unit.", "warnings": ["Some of these results are doubtful; see the notes after them."], "definitions": "A level is the Fermi level at which two relaxed charges are equal in energy, whatever barrier lies between them. A vertical level keeps the atoms of its first charge, and has no attraction between electron and hole. Each method's edges are its own highest filled and lowest empty levels of the same cell with nothing added. They can be tail states, and they and the film's own traps can lie on the miscoordinated atoms that a fast quench leaves. U is the level at which a charge gains an electron less that at which it loses one. It is given only at sites where every carrier is on or beside the defect, so its mean needn't be the difference of the mean levels. A carrier counts as spread if under about half of it lies in a sphere of 15 atoms' volume. So small a cell can't hold a shallow, hydrogen-like state. A state with no unpaired electron is spin-restricted. Each method has its own state of each charge, which is the lowest that it found, except that one with a spread carrier has to be 0.7 eV lower to count, and one with a carrier trapped elsewhere 0.5 eV. Charges that weren't tried can be lower, as the film itself can trap further carriers. A bond is any contact within 0.45 Å of the covalent radii's sum that no third atom bridges at over 80°. Formation energies have the Fermi level at the method's own valence edge, and exchange atoms with F₂ molecules. They leave out what the glass itself gained, where undoing the defect shows a gain. An atom's spin or share is that in its Voronoi cell.", "charges_tried": ["0", "−1"], "site": "5 of 6", "place_angstrom": [8.04, 8.98, 10.48], "the_host_cells_atoms_by_number_of_bonds_in_r2scan": {"Nb": {"4": 1, "5": 11, "6": 17, "7": 1}, "O": {"1": 2, "2": 53, "3": 20}}, "structure_before_relaxing_made_from_the_r2scan_host": {"lattice_angstrom": [[11.765, 0.346, 0.463], [0.338, 11.772, 0.193], [0.458, 0.195, 11.737]], "positions_angstrom": {"Nb1": [0.79, 10.2, 6.24], "Nb2": [12.47, 1.19, 11.89], "Nb3": [1.49, 6.69, 4.78], "Nb4": [5.29, 5.58, -1.07], "Nb5": [4.36, 4.09, 1.73], "Nb6": [7.55, 4.98, 6.65], "Nb7": [2.2, 2.2, 2.09], "Nb8": [11.24, 4.15, 4.34], "Nb9": [8.35, 6.76, 0.3], "Nb10": [4.8, 3.25, 8.21], "Nb11": [9.08, 1.04, 11.5], "Nb12": [4.01, 11.77, 6.88], "Nb13": [5.08, 6.5, 4.51], "Nb14": [8.34, 4.84, 3.07], "Nb15": [8.82, 11.55, 6.56], "Nb16": [6.08, 11.18, 3.95], "Nb17": [5.52, 1.91, 11.16], "Nb18": [8.27, 1.8, 3.25], "Nb19": [3.33, 7.57, 1.54], "Nb20": [2.2, 5.88, 8.24], "Nb21": [0.61, 7.03, 11.44], "Nb22": [7.99, 2.19, 8.16], "Nb23": [2.38, 4.13, 10.76], "Nb24": [0.87, 10.51, 2.73], "Nb25": [4.65, 8.54, 8.69], "Nb26": [7.08, 8.17, 2.81], "Nb27": [10.36, 7.91, 3.52], "Nb28": [7.58, 8.54, 6.24], "Nb29": [1.49, 10.06, 9.87], "Nb30": [3.66, 10.77, 0.98], "O31": [5.0, 7.68, 2.79], "O32": [10.03, 5.67, 3.71], "O33": [2.4, 11.08, 11.59], "O34": [6.15, 8.44, 7.46], "O35": [8.79, 1.87, 9.79], "O36": [7.27, 10.56, 5.39], "O37": [6.18, 8.22, 4.78], "O38": [1.01, 4.97, 4.19], "O39": [5.41, 7.64, 10.11], "O40": [1.24, 6.86, 9.46], "O41": [8.56, 4.01, 7.96], "O42": [12.62, 10.05, 8.58], "O43": [7.14, 1.39, 11.82], "O44": [10.91, 3.61, 5.91], "O45": [2.01, 7.26, 0.27], "O46": [4.13, 2.13, 1.07], "O47": [5.83, 4.9, 9.09], "O48": [11.71, 11.99, 1.97], "O49": [2.35, 9.48, 2.19], "O50": [8.15, 4.3, 5.12], "O51": [5.01, 11.99, 11.35], "O52": [-0.39, 7.15, 4.54], "O53": [7.17, 3.37, 2.74], "O54": [10.77, 10.81, 6.53], "O55": [2.12, 0.3, 1.94], "O56": [8.61, 5.14, 1.19], "O57": [8.76, 0.69, 4.69], "O58": [9.37, 1.28, 7.24], "O59": [3.56, 5.47, 10.35], "O60": [3.63, 4.52, 7.63], "O61": [12.64, 12.24, 10.32], "O62": [10.8, 1.99, 11.67], "O63": [3.57, 7.28, 7.94], "O64": [3.97, 2.9, 10.03], "O65": [6.37, 3.26, 7.07], "O66": [7.06, 0.58, 7.3], "O67": [2.55, 4.09, 1.18], "O68": [3.44, 6.8, 5.23], "O69": [3.22, 9.37, 9.68], "O70": [2.2, 11.53, 6.79], "O71": [5.84, 5.68, 6.0], "O72": [1.29, 6.07, 6.66], "O73": [4.59, 11.41, 5.15], "O74": [4.83, 11.02, 2.43], "O75": [0.92, 5.17, 11.52], "O76": [8.89, 7.62, 2.11], "O77": [12.29, 9.37, 11.46], "O78": [0.57, 2.5, 2.91], "O79": [7.6, 6.19, 10.76], "O80": [6.26, 2.19, 9.37], "O81": [4.62, 9.24, 12.29], "O82": [9.64, 3.17, 3.31], "O83": [1.54, 4.19, 9.13], "O84": [4.03, 1.69, 7.37], "O85": [4.74, 5.02, 3.33], "O86": [11.38, 7.35, 1.97], "O87": [6.39, 1.06, 3.55], "O88": [2.25, 7.05, 3.0], "O89": [1.86, 2.34, 11.74], "O90": [3.43, 2.86, 3.23], "O91": [4.37, 5.96, 0.87], "O92": [8.67, 0.84, 1.8], "O93": [1.03, 11.16, 4.41], "O94": [6.87, 7.86, 0.9], "O95": [7.15, 10.0, 2.79], "O96": [8.67, 8.35, 4.41], "O97": [5.46, 3.9, 0.05], "O98": [7.09, 6.17, 3.48], "O99": [10.44, 7.38, 11.3], "O100": [9.7, 11.16, 11.33], "O101": [4.34, -1.3, 7.75], "O102": [11.19, 9.64, 3.36], "O103": [1.41, 8.65, 5.49], "O104": [8.65, 9.69, 7.24], "O105": [8.22, 6.78, 6.69], "F106": [8.04, 8.98, 10.48]}}, "gap_in_hse06_ev": 4.34, "gap_in_r2scan_ev": 3.25, "levels": [{"charges": "0/−1", "above_valence_edge_in_hse06_ev": 0.95, "below_conduction_edge_in_hse06_ev": 3.38, "above_valence_edge_in_r2scan_ev": 0.28, "notes_on_hse06": ["Here the spin changes on the atoms beside the F, and hardly on the F itself."]}], "vertical_levels": [{"from_charge": "0", "to_charge": "−1", "above_valence_edge_in_hse06_ev": 2.82, "below_conduction_edge_in_hse06_ev": 1.52}], "gained_by_the_glass_itself_in_hse06_ev": 0.03, "gained_by_the_glass_itself_in_r2scan_ev": 0.04, "states_in_hse06": [{"charge": "0", "unpaired_electrons": 1, "carriers": "on or beside the defect", "lowest_of_the_charges_tried_at_fermi_levels": "below 0.95 eV", "formation_energy_in_hse06_ev": -1.11, "formation_energy_in_r2scan_ev": -1.42, "bonds_of_the_added_F": "Nb at 1.86 Å", "atoms_with_most_spin": [{"atom": "O94", "spin": 0.7, "from_the_added_atom_angstrom": 2.7, "bonds": "Nb at 1.95, Nb at 2.10 Å"}, {"atom": "O76", "spin": 0.25, "from_the_added_atom_angstrom": 3.0, "bonds": "Nb at 2.05, Nb at 2.06, Nb at 2.32 Å"}], "unpaired_electrons_tried_in_either_method": [1], "starts": {"HSE06": 1, "r²SCAN": 22}, "largest_force_ev_per_angstrom": 0.04, "relaxed_positions_of_atoms_that_moved_over_0.15_angstrom": {"Nb2": [12.62, 1.16, 12.0], "Nb5": [4.47, 4.27, 1.63], "Nb7": [2.34, 2.16, 2.28], "Nb8": [11.24, 4.15, 4.17], "Nb9": [8.39, 7.01, -0.02], "Nb11": [9.23, 1.15, 11.53], "Nb14": [8.32, 4.85, 2.88], "Nb17": [5.62, 2.05, 11.23], "Nb26": [7.0, 8.13, 2.94], "O34": [6.15, 8.59, 7.49], "O37": [6.17, 8.08, 4.86], "O43": [7.23, 1.51, 11.81], "O44": [10.99, 3.47, 5.69], "O46": [4.28, 2.29, 1.31], "O51": [5.04, 12.16, 11.53], "O55": [1.96, 0.34, 1.69], "O56": [8.5, 5.32, 1.15], "O62": [10.95, 2.01, 11.77], "O67": [2.66, 4.1, 1.51], "O68": [3.42, 6.64, 5.2], "O70": [2.13, 11.63, 6.68], "O74": [4.69, 11.14, 2.52], "O75": [1.09, 5.14, 11.6], "O76": [8.7, 7.89, 1.82], "O78": [0.56, 2.64, 2.65], "O85": [4.72, 4.84, 3.38], "O89": [1.95, 2.36, 11.58], "O90": [3.05, 2.13, 3.82], "O94": [6.74, 7.71, 1.06], "O95": [6.92, 9.95, 2.81], "O99": [10.61, 6.99, 11.24], "O100": [9.83, 11.3, 11.36], "O101": [4.14, -1.27, 7.76], "F106": [8.61, 8.71, 10.65]}}, {"charge": "−1", "unpaired_electrons": 0, "lowest_of_the_charges_tried_at_fermi_levels": "above 0.95 eV", "formation_energy_in_hse06_ev": -0.16, "formation_energy_in_r2scan_ev": -1.15, "correction_included_in_hse06_ev": -0.01, "bonds_of_the_added_F": "Nb at 1.86 Å", "unpaired_electrons_tried_in_either_method": [0], "starts": {"HSE06": 1, "r²SCAN": 16}, "largest_force_ev_per_angstrom": 0.05, "relaxed_positions_of_atoms_that_moved_over_0.15_angstrom": {"Nb2": [12.62, 1.16, 12.0], "Nb5": [4.46, 4.26, 1.64], "Nb7": [2.33, 2.16, 2.29], "Nb8": [11.25, 4.14, 4.18], "Nb9": [8.22, 7.1, 0.12], "Nb11": [9.22, 1.15, 11.54], "Nb14": [8.34, 4.87, 2.87], "Nb17": [5.61, 2.06, 11.23], "O31": [4.91, 7.59, 2.88], "O44": [10.96, 3.45, 5.69], "O46": [4.26, 2.28, 1.33], "O48": [11.66, 11.85, 1.94], "O51": [5.03, 12.16, 11.54], "O55": [1.96, 0.33, 1.7], "O56": [8.47, 5.32, 1.14], "O62": [10.94, 2.0, 11.77], "O67": [2.64, 4.09, 1.51], "O74": [4.7, 11.1, 2.52], "O75": [1.04, 5.14, 11.6], "O76": [8.85, 7.78, 2.01], "O78": [0.54, 2.62, 2.64], "O85": [4.71, 4.84, 3.38], "O89": [1.94, 2.35, 11.59], "O90": [3.02, 2.14, 3.84], "O94": [6.7, 7.77, 1.03], "O95": [6.97, 9.95, 2.8], "O99": [10.56, 7.14, 11.43], "O100": [9.8, 11.29, 11.36], "F106": [8.6, 8.67, 10.59]}}], "notes_on_the_results": {"warnings": ["A later check found that this learned potential's quench tends to leave Nb₂O₅ too open. We haven't tested how that affects the defects."]}}